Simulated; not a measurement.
{"formula": "C4H6MnO6", "space_group": "P2_12_12_1", "property": "orbital make-up of the electronic states", "method": {"name": "r²SCAN+U+rVV10 (U = 1.7 eV on Mn), with Löwdin's projections of the states", "program": "our DFT code", "known_error": "In our tests on eleven compounds of Cr to Ni, VASP's U, which acts on other orbitals than our DFT code's, gave the d states 1 to 9 points more of the valence edge, in one made the lowest empty state another band's, and moved the d states' centre up by up to 0.4 eV and the anion's p down by up to 0.6 in the five where those were compared, while another choice of orbitals often changes a share by 10 to 60% of itself."}, "notes": ["Our DFT code projects the states on free atoms' orbitals, made orthogonal by Löwdin's method, and our own script averages over energy, so counts and shares are approximate.", "A shell's centre is the mean energy of the middle 80% of its filled states, over all its element's atoms, and its marks are the means around their 10% and 90% points. Its count includes its share of the bonds, so a formally empty shell has one too.", "What a shell has below the lowest energy that is counted, as in the 2s bands of N, O and F, is left out, so its count can be short.", "Energies are from the valence-band top, and states are counted down to −12 eV. A shell may have gaps between its marks, so its centre is a mean and needn't be a level. Weight in a distant band can pull a mark far out, and the centre too.", "The U lowers the filled states of the shell that it acts on and raises the empty ones, so these figures depend on its size.", "The shares of the highest filled and the lowest empty state are means over any states that are degenerate with them. Those within 0.3 eV can differ, since a flatter band nearby can outweigh that state.", "The rest of the states lies in shells that aren't named, such as most elements' outer s, or in no orbital, as between the atoms. Most metals' empty p shells aren't projected on, so their neighbours' counts and shares take in part of that weight.", "The remaining notes are on the crystal's structure and ground state.", "In our tests on oxides of divalent Mn or Ni, the gap in r²SCAN with a U was mostly too narrow, by up to 1.8 eV.", "r²SCAN+U+rVV10 can choose the wrong magnetic order, or give one to a crystal that really has none."], "structure": {"cell": {"a": 7.971, "b": 9.051, "c": 8.785}, "sites": [["Mn", "4a", 0.1054, 0.0696, 0.3877], ["H", "4a", 0.0024, 0.3381, 0.5318], ["H", "4a", 0.0352, 0.3567, 0.3566], ["H", "4a", 0.1039, 0.2144, 0.7698], ["H", "4a", 0.1357, 0.2475, 0.9652], ["H", "4a", 0.1527, 0.4965, 0.7323], ["H", "4a", 0.23, 0.5847, 0.9561], ["C", "4a", 0.0931, 0.4451, 0.8316], ["C", "4a", 0.0944, 0.9406, 0.6998], ["C", "4a", 0.1497, 0.7187, 0.3206], ["C", "4a", 0.1635, 0.2894, 0.851], ["O", "4a", 0.0829, 0.3135, 0.4498], ["O", "4a", 0.0776, 0.8427, 0.3258], ["O", "4a", 0.075, 0.6013, 0.2853], ["O", "4a", 0.1214, 0.5333, 0.9625], ["O", "4a", 0.1393, 0.8811, 0.8244], ["O", "4a", 0.1951, 0.9963, 0.6071]], "relaxed_in": "r²SCAN+U+rVV10 (U = 1.7 eV on Mn)", "starting_structure": "a measured one from the Crystallography Open Database"}, "values": {"filled_shells": {"Mn 3d": {"electrons_per_atom": 5.2, "centre_eV": -1.95, "lower_mark_eV": -4.7, "upper_mark_eV": -0.2}, "H 1s": {"electrons_per_atom": 0.5, "centre_eV": -6.62, "lower_mark_eV": -9.2, "upper_mark_eV": -3.3}, "C 2p": {"electrons_per_atom": 2.2, "centre_eV": -6.16, "lower_mark_eV": -8.8, "upper_mark_eV": -2.7}, "O 2p": {"electrons_per_atom": 4.8, "centre_eV": -4.52, "lower_mark_eV": -8.6, "upper_mark_eV": -1.7}}, "shares_within_0.3_eV_of_the_valence_band_top_percent": {"Mn 3d": 53, "O 2p": 40, "C 2p": 3, "the rest": 4}, "shares_within_0.3_eV_of_the_conduction_band_bottom_percent": {"C 2p": 47, "O 2p": 29, "Mn 3d": 10, "H 1s": 6, "the rest": 8}, "shares_of_the_highest_filled_state_percent": {"Mn 3d": 50, "O 2p": 44, "C 2p": 2, "the rest": 4}, "shares_of_the_lowest_empty_state_percent": {"C 2p": 47, "O 2p": 28, "Mn 3d": 12, "H 1s": 6, "the rest": 7}}, "ground_state": {"method": "r²SCAN+U+rVV10", "program": "our DFT code", "energy_above_hull_meV_per_atom": 117, "magnetic_order": "antiferromagnetic"}, "run_times": {"this_property": ["Our DFT code, r²SCAN+U+rVV10 single point with density of states (68 atoms, 36 k-points, 294-point k-mesh for the density of states, spin-polarised): 14 min on 16 vCPUs (AMD EPYC)."]}}